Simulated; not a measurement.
{"formula": "LiTiP2O7", "space_group": "P2_1", "property": "electronic permittivity and Born charges", "method": {"name": "HSE06 perturbation theory, with the ions held, on the structure from r²SCAN+U (U = 1.4 eV on Ti), in its magnetic order", "program": "dft", "known_error": "In our tests of HSE06 on 15 magnetic insulators, beside four in which it gave no value or didn't finish, the electronic permittivity was typically 6% from the measured one, and no crystal's mean error was much over 10%, except in two compounds of Eu, whose values were 20 and 51% too high."}, "notes": ["The indices and the reflectance, at normal incidence, hold well below the gap and above the vibrations, and the polarisability is by Clausius and Mossotti's relation. A single permittivity is a mean over directions, and the single index and the reflectance follow from the mean electronic permittivity. The principal indices are listed lowest first, and the birefringence is their spread.", "Tensors have x along a and y in the plane of a and b, and a Born tensor is that of the atom at its site's listed position, with a row for each direction of the field. An element's sites are numbered in the structure's order.", "The structure's stability wasn't tested in HSE06.", "The remaining notes are on the crystal's structure and ground state.", "r²SCAN+U can choose the wrong magnetic order, or give one to a crystal that really has none.", "A U can give moments to a compound with one d electron that really has none, as it does the metal SrVO₃, and VO₂, whose ions really pair."], "caution": "The crystal's structure or ground state is in some doubt; see the notes after the results.", "structure": {"cell": {"a": 4.912, "b": 8.226, "c": 7.006, "beta": 108.48}, "sites": [["Li", "2a", 0.1714, 0, 0.1648], ["Ti", "2a", 0.2077, 0.3575, 0.2272], ["P", "2a", 0.2183, 0.068, 0.5818], ["P", "2a", 0.4062, 0.6785, 0.0295], ["O", "2a", 0.039, 0.5259, 0.3524], ["O", "2a", 0.1328, 0.1548, 0.3806], ["O", "2a", 0.1995, 0.8211, 0.9898], ["O", "2a", 0.2493, 0.5166, 0.0093], ["O", "2a", 0.3893, 0.182, 0.0946], ["O", "2a", 0.404, 0.2003, 0.7395], ["O", "2a", 0.4012, 0.9201, 0.5808]], "relaxed_in": "r²SCAN+U (U = 1.4 eV on Ti)", "starting_structure": "a calculated one from the Materials Project"}, "values": {"electronic_permittivity": 2.69, "refractive_index": 1.64, "principal_refractive_indices": [1.616, 1.64, 1.662], "birefringence": 0.046, "reflectance_below_the_gap": 0.059, "electronic_polarisability_Å3_per_formula_unit": 11.5, "electronic_permittivity_tensor": [[2.75, 0, -0.04], [0, 2.69, 0], [-0.04, 0, 2.62]], "born_charges_e": [{"site": "Li", "mean": 1.12, "tensor": [[1.03, 0.02, 0.02], [-0.05, 1.14, 0.11], [-0.01, 0.13, 1.18]]}, {"site": "Ti", "mean": 3.83, "tensor": [[4.13, -0.68, -0.3], [0.24, 4.02, 0.27], [-0.31, 0.1, 3.35]]}, {"site": "P1", "mean": 3.9, "tensor": [[4.08, -0.09, -0.27], [0.42, 3.57, -0.73], [0.06, -0.27, 4.05]]}, {"site": "P2", "mean": 3.74, "tensor": [[3.98, -0.02, 0.03], [0.35, 3.66, -0.79], [-0.15, -0.68, 3.59]]}, {"site": "O1", "mean": -1.94, "tensor": [[-2.82, 1.03, 0.82], [0.9, -1.66, -0.56], [0.58, -0.44, -1.33]]}, {"site": "O2", "mean": -1.84, "tensor": [[-1.13, -0.14, 0.28], [-0.24, -1.94, 1.05], [0.23, 1.04, -2.45]]}, {"site": "O3", "mean": -1.74, "tensor": [[-1.98, 0.61, -0.48], [0.66, -1.84, 0.37], [-0.53, 0.43, -1.41]]}, {"site": "O4", "mean": -1.75, "tensor": [[-1.57, -0.63, 0.13], [-0.69, -2.29, 0.47], [0.16, 0.55, -1.38]]}, {"site": "O5", "mean": -1.86, "tensor": [[-2.36, 0.41, 0.83], [0.55, -1.63, -0.54], [0.94, -0.46, -1.59]]}, {"site": "O6", "mean": -1.75, "tensor": [[-1.25, -0.22, -0.61], [-0.25, -1.36, -0.6], [-0.59, -0.55, -2.63]]}, {"site": "O7", "mean": -1.72, "tensor": [[-2.11, 0.8, -0.44], [0.67, -1.67, 0.38], [-0.38, 0.27, -1.39]]}]}, "ground_state": {"method": "r²SCAN+U", "program": "dft", "energy_above_hull_meV_per_atom": 0, "magnetic_order": "ferromagnetic", "kind_of_order_is_decided_in_this_method": false}, "notes_on_the_results": {"notes": ["The remaining notes are on the crystal's structure and ground state.", "The magnetic order is undecided, since the lowest states are too close to rank with confidence.", "The gap depends on the order: in r²SCAN+U and on the same k-points, another state, with opposed spins and no net moment, has a gap that is 0.12 eV wider."]}, "run_times": {"this_property": ["HSE06 single point (22 atoms, 20 k-points, spin-polarised): 4.5 min on 16 vCPUs (AMD EPYC).", "HSE06 DFPT permittivity and Born charges with their ground state (22 atoms, 20 k-points, further k-points of its own for the field's response, spin-polarised): 3.9 min on 32 vCPUs (AMD EPYC).", "Together these used 3.3 vCPU-hours."]}}